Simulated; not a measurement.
{"formula": "PbTeF6", "space_group": "P2_1/c", "property": "electric field gradients and quadrupole couplings", "method": {"name": "r²SCAN", "program": "dft", "known_error": "In our tests on 74 crystals, 83 quadrupole couplings of various elements lay typically 10% from the measured ones, and within 25% four times in five, though small ones can be far off."}, "notes": ["The gradients are for atoms at rest. Vzz is the tensor's principal value of largest size. A site's number counts its element's sites in the structure's order.", "Spin–orbit coupling is left out, which can move the gradients at and beside Pb and Te. In our tests it moved some heavy elements' by next to nothing, and Bi's in Bi₂Se₃ by over half.", "We haven't compared a gradient at Pb with measurement, so the known error doesn't cover it.", "The remaining notes are on the crystal's structure and ground state.", "Without spin–orbit coupling, the gap in r²SCAN of a halide of Tl or Pb is typically about 10% too narrow.", "With spin–orbit coupling a gap in r²SCAN is usually too narrow, so it needn't be nearer the real one than the gap without."], "caution": "The crystal's structure or ground state is in some doubt; see the notes after the results.", "values": {"sites": {"Pb": {"Vzz_1e21_V_per_m2": -14.8, "asymmetry": 0.77}, "Te": {"Vzz_1e21_V_per_m2": -37.3, "asymmetry": 0.06}, "F1": {"Vzz_1e21_V_per_m2": 12.9, "asymmetry": 0.28, "Vzz_axis": "towards a neighbouring Te"}, "F2": {"Vzz_1e21_V_per_m2": 11.6, "asymmetry": 0.22, "Vzz_axis": "towards a neighbouring Te"}, "F3": {"Vzz_1e21_V_per_m2": 11.3, "asymmetry": 0.21, "Vzz_axis": "towards a neighbouring Te"}, "F4": {"Vzz_1e21_V_per_m2": -4.91, "asymmetry": 0.33, "Vzz_axis": "at 87° to its shortest bond (to Pb)"}, "F5": {"Vzz_1e21_V_per_m2": 14.6, "asymmetry": 0.1, "Vzz_axis": "towards a neighbouring Te"}, "F6": {"Vzz_1e21_V_per_m2": 18.3, "asymmetry": 0.03, "Vzz_axis": "towards a neighbouring Te"}}}, "structure": {"cell": {"a": 4.616, "b": 12.815, "c": 8.469, "beta": 101.8}, "sites": [["Pb", "4e", 0.145, 0.0047, 0.3034], ["Te", "4e", 0.4387, 0.7247, 0.5327], ["F", "4e", 0.1803, 0.6034, 0.4621], ["F", "4e", 0.2002, 0.1821, 0.4401], ["F", "4e", 0.244, 0.6888, 0.8367], ["F", "4e", 0.2795, 0.5323, 0.0833], ["F", "4e", 0.3045, 0.1201, 0.8397], ["F", "4e", 0.3822, 0.1726, 0.1333]], "relaxed_in": "r²SCAN", "starting_structure": "a calculated one from the Materials Project"}, "ground_state": {"method": "r²SCAN", "program": "dft", "energy_above_hull_meV_per_atom": 0, "magnetic_order": "none"}, "notes_on_the_results": {"notes": ["By Löwdin's projections, F1's p orbital along the axis of Vzz holds 1.73 electrons, and the two across it 1.94 each on average; F5's p orbital along the axis of Vzz holds 1.72 electrons, and the two across it 1.95 each on average; F6's p orbital along the axis of Vzz holds 1.69 electrons, and the two across it 1.95 each on average. These counts move charge from anions to cations, so they compare only between sites with like neighbours, and to about 0.03 electron. In our tests such counts followed large changes of a gradient, but not always those of about 10%.", "The remaining notes are on the crystal's structure and ground state.", "The ground state's band edges weren't searched for again with spin–orbit coupling, so its gap with that may be too wide."]}, "run_times": {"this_property": ["r²SCAN single point with electric field gradients (32 atoms, 84 k-points): 22 s on 16 vCPUs (AMD EPYC).", "r²SCAN single point (32 atoms, 84 k-points): 32 s on 16 vCPUs (AMD EPYC).", "Together these used 14 vCPU-minutes."]}}